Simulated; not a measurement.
{"fragment": "COH", "formula": "CHO", "face": "Mo₅Si₃(110)", "about": "Part of a network of reactions for the thermal atomic layer deposition of Mo5Si3 on itself. The slab was cut from the crystal at rev-vdW-DF2's lattice (a = 9.661, c = 4.905 Å), and is 6.8 Å thick, with its lowest 39% of atoms held and Si outermost. In rev-vdW-DF2 it had the lowest surface energy of 18 endings of 3 low-index faces that aren't polar, each in its smallest cell, at chemical potentials midway between those of the film's equilibria with its two neighbouring solids. In rev-vdW-DF2's tests of this slab with Cl, CO and an adatom, a finer k-mesh than the energies' moved an energy of adsorption by up to 0.01 eV (0.7%), a wider cell (where the site was the same) by 0.010 eV (0.5%), and more held layers by 0.11 eV (5.8%), where the percentages are of those energies' mean size.", "method": "Plane-wave PAW DFT. rev-vdW-DF2 made the structures and vibrations, from starts that learned potentials proposed, and r²SCAN+rVV10, optB88-vdW and RPBE are single points on those structures. optB88-vdW is close kin to rev-vdW-DF2, so their agreement shows little, and RPBE has no dispersion, so it binds large fragments too weakly. A star marks what is adsorbed. Each fragment is alone in its cell on a clean face, where a film that grows is crowded and rough. Energies are electronic, with no zero-point energy unless they say so. The slab is Mo30Si24, with its lowest 21 atoms held, in a cell of 1.01 nm² by 22.5 Å, with a dipole correction. Its k-mesh is 2×2 shifted for structures and 3×3 for energies, which are extrapolated from a Gaussian smearing of 0.2 eV. Each energy had a search for lower electronic states. rev-vdW-DF2's also tested for a magnet, and the other methods have spin only where it found one. Free molecules and solids were relaxed in rev-vdW-DF2 too, in cells and meshes of their own, and each method has one cutoff for them and the slab. Atoms count as bonded within 1.22 times the sum of their covalent radii plus 0.1 Å, and hollows of different stacking aren't told apart. Wavenumbers are with the slab held still, so by the reduced mass the stretch of a bond to one of its atoms is too low, by up to about half where that atom is much the lighter.", "search": "The learned potential PET-MAD relaxed 40 starts, which were made by docking it at random sites. It then tried 16 changes to the lowest. Another learned potential relaxed 96 more starts. DFT relaxed 2 of the proposed structures.", "known_errors": ["Against 9 binding energies of H, O and small molecules on Ru, Rh and Ir, derived from measurements, the mean absolute error was 0.33 eV (29% of the mean size) in rev-vdW-DF2, 0.49 (43%) in r²SCAN+rVV10, 0.33 (29%) in optB88-vdW and 0.29 (25%) in RPBE. In rev-vdW-DF2, all of them were too strong. RPBE's error is mostly that of NH₃ and two alkanes, which it binds too weakly or not at all. In rev-vdW-DF2, 7 differences between them of over 0.2 eV (0.61 on average) were 25% off, and 100% had the right sign. So rev-vdW-DF2 missed our pass mark (0.2 eV and 25%, with differences under 50% off and 85% right in sign). Trends between faces are barely tested. No measured case had a halogen, a precursor or a large ligand, or was on Mo or a compound.", "A random 75 early fragments were searched again, about three times as hard and from another seed. In rev-vdW-DF2 that found a state over 0.1 eV lower (3% of a mean formation energy) in 6 of them, by at most 0.8 eV. The larger ones among them had had about 50 to 65 starts on PET-MAD, where later ones have 112."], "formation_energy_eV": {"reaction": "CH4(g) + H2O(g) → COH* + 2.5 H2(g)", "rev-vdW-DF2": 1.39, "r²SCAN+rVV10": 1.58, "optB88-vdW": 1.37, "RPBE": 1.91, "range": "0.54 eV, 35% of their mean size (0.21 eV without RPBE)", "signs": "agree"}, "in_rev-vdW-DF2": {"bonded": "C to 2 Mo", "bonds_to_the_slab_Å": {"C1–Mo(s)": [2.03, 2.03]}, "own_bonds_Å": {"C1–O2": 1.32, "O2–H3": 0.98}, "bader_charge_e": -0.53, "bader_charges_e": {"C1": -0.0, "O2": -1.09, "H3": 0.56}, "work_function_eV": {"clean": 4.92, "with_it": 4.64}, "d_band_centre_of_the_bonded_atoms_when_clean_eV": -0.32, "largest_move_of_a_slab_atom_Å": 0.17, "wavenumbers_cm-1": "45 175 388 416 507 539 1177 1303 3498", "poses_and_their_eV_above_it_on_the_structures_mesh": [["C to 2 Mo", 0.0], ["C to 1 Mo and 2 Si", 0.54]], "structure_Å": "C1 0.00 0.00 0.67; O2 0.00 0.05 1.99; H3 -0.63 -0.61 2.36; Mo(s) 0.94 0.97 -0.85; Mo(s) -0.90 -1.01 -0.85"}, "run_times": ["a search for a fragment's poses with the learned potential PET-MAD (57 atoms): 155 s on 16 vCPUs (Intel Xeon).", "relaxations with a learned potential, and not DFT (57 atoms): 16 s on one shared H100.", "rev-vdW-DF2 relaxation of a slab, 3 runs (54 to 57 atoms): 20 to 65 s each on 16 vCPUs (AMD EPYC, Intel Xeon).", "rev-vdW-DF2 single point on a slab, with a search for lower electronic states, 3 runs (54 to 57 atoms): 14 to 288 s each on 16 vCPUs (AMD EPYC, Intel Xeon).", "r²SCAN+rVV10 single point on a slab, with a search for lower electronic states, 2 runs (54 to 57 atoms): 105 to 115 s each on 16 vCPUs (Intel Xeon).", "optB88-vdW single point on a slab, with a search for lower electronic states, 2 runs (54 to 57 atoms): 19 to 27 s each on 16 vCPUs (AMD EPYC).", "RPBE single point on a slab, with a search for lower electronic states, 2 runs (54 to 57 atoms): 16 to 23 s each on 16 vCPUs (AMD EPYC).", "rev-vdW-DF2 force constants of an adsorbate by finite differences in the DFT code (57 atoms): 275 s on 16 vCPUs (Intel Xeon)."]}